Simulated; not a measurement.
{"formula": "Ca12Al14O33", "space_group": "I-4", "property": "relaxed structure and ground state", "method": {"name": "optB86b-vdW", "program": "VASP 6.6.1", "in_general": "The crystal is relaxed with density functional theory in VASP, a plane-wave PAW code, using optB86b-vdW, a nonlocal van der Waals functional, with spin. DFT starts from a learned potential's guess (PET-MAD or PET-OMat) where that lies near the starting structure, and from the starting structure too where the guess goes far. A few collinear magnetic orders are tried wherever a moment survives, and the relaxation keeps the starting symmetry unless such an order lowers it. All this is at 0 K, for perfectly ordered crystals, without zero-point energy, spin–orbit coupling or a Hubbard U. VASP gives the energies, forces and stresses, and our own optimiser moves the atoms and the cell, with the stress corrected for the finite cutoff.", "caveats": ["The real crystal has an extra oxide ion in a sixth of its cages, at random. This is an ordered model of it."]}, "structure": {"cell": {"a": 12.035, "c": 11.934}, "sites": [["Ca", "4e", 0, 0, 0.3217], ["Ca", "4f", 0, 0.5, 0.5145], ["Ca", "8g", 0.1114, 0.2471, 0.1226], ["Ca", "8g", 0.1352, 0.7542, 0.6232], ["Al", "2a", 0, 0, 0], ["Al", "2c", 0, 0.5, 0.25], ["Al", "8g", 0.0164, 0.7691, 0.8568], ["Al", "8g", 0.0181, 0.7305, 0.3924], ["Al", "8g", 0.1259, 0.2504, 0.6259], ["O", "2b", 0, 0, 0.5], ["O", "8g", 0.0352, 0.1902, 0.7231], ["O", "8g", 0.0369, 0.3091, 0.5254], ["O", "8g", 0.0592, 0.5968, 0.3414], ["O", "8g", 0.0611, 0.893, 0.9214], ["O", "8g", 0.0679, 0.3187, 0.9366], ["O", "8g", 0.0695, 0.1934, 0.3064], ["O", "8g", 0.1474, 0.7112, 0.8143], ["O", "8g", 0.1539, 0.7792, 0.4285]], "relaxed_in": "optB86b-vdW", "starting_structure": "a calculated one from the Alexandria database", "before_relaxation": {"space_group": "I-4", "cell": {"a": 12.117, "c": 12.015}, "sites": [["Ca", "4e", 0, 0, 0.3227], ["Ca", "4f", 0, 0.5, 0.5141], ["Ca", "8g", 0.1116, 0.2468, 0.1232], ["Ca", "8g", 0.1354, 0.7535, 0.6234], ["Al", "2a", 0, 0, 0], ["Al", "2c", 0, 0.5, 0.25], ["Al", "8g", 0.0167, 0.7694, 0.857], ["Al", "8g", 0.0179, 0.7304, 0.3927], ["Al", "8g", 0.1258, 0.2504, 0.6257], ["O", "2b", 0, 0, 0.5], ["O", "8g", 0.0352, 0.1921, 0.7234], ["O", "8g", 0.037, 0.3082, 0.5253], ["O", "8g", 0.0578, 0.5972, 0.3412], ["O", "8g", 0.0599, 0.8933, 0.9209], ["O", "8g", 0.0672, 0.3179, 0.9366], ["O", "8g", 0.0697, 0.1941, 0.3074], ["O", "8g", 0.1475, 0.7116, 0.8161], ["O", "8g", 0.1533, 0.7797, 0.4272]]}}, "values": {"volume_Å3_per_atom": 14.65, "density_g_per_cm3": 2.66, "formation_energy_eV_per_atom": -3.205, "band_gap_eV": 1.86, "least_direct_gap_eV": 1.86, "magnetic_order": "none"}, "notes_on_the_results": {"notes": ["Relaxed Ca₁₂Al₁₄O₃₃: space group I-4, 59 atoms in the primitive cell, 14.65 Å³ per atom, 2.66 g/cm³", "Neighbours: Ca1 has 5 O (1 at 2.13, 2 at 2.39 and 2 at 2.48 Å) [distorted CaO₅ square pyramid; 2 more O at 3.26 Å]. Ca2, Ca3 and Ca4 have 6 O at 2.30 to 2.56 Å [distorted CaO₆ trigonal prism]. Al1, Al2, Al3 and Al5 have 4 O at 1.75 to 1.80 Å [AlO₄ tetrahedron, angles 99 to 117°]. Al4 has 4 O (1 at 1.73, 1 at 1.78 and 2 at 1.79 Å) [AlO₄ tetrahedron, angles 97 to 122°]. O1 has 2 Ca at 2.13 Å (180° apart). O2, O3, O4, O8 and O9 have 2 Al at 1.75 to 1.80 Å (134 to 137° apart) and 2 Ca at 2.34 to 2.56 Å. O5 has 2 Al at 1.76 Å (137° apart) and 1 Ca at 2.30 Å. O6 and O7 have 1 Al at 1.73 to 1.75 Å and 3 Ca at 2.34 to 2.48 Å. The shortest Ca–Al distance is 3.11 Å, Al–Al 3.25 Å and Ca–Ca 3.44 Å.", "Formation energy: −3.205 eV per atom, from fcc Ca (space group Fm-3m), fcc Al (space group Fm-3m) and O₂ molecules.", "Magnetism: no moments survive from a start with parallel spins.", "Band gap (optB86b-vdW): 1.86 eV, direct, at Γ."]}, "run_times": {"this_calculation": ["The learned potential PET-MAD, first guess at the structure, which DFT may not use (59 atoms): 22 s on 4 vCPUs (AMD EPYC).", "VASP, optB86b-vdW single point, 2 runs (59 atoms): 5.7 min (2×2×2 k-mesh, spin-polarised, light settings) and 5.9 min (3×3×3 k-mesh) on 32 vCPUs (AMD EPYC).", "The learned potential PET-OMat, finite-difference Hessian to precondition DFT's relaxation (59 atoms): 24 s on 4 vCPUs (AMD EPYC).", "VASP, optB86b-vdW relaxation (59 atoms, 2×2×2 k-mesh, 5 steps): 13 min on 32 vCPUs (AMD EPYC).", "VASP, optB86b-vdW single point with band energies (59 atoms, 16 k-points, bands at 17 k-points): 12 min on 32 vCPUs (AMD EPYC).", "Together these used 20 vCPU-hours."]}}